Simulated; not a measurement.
{"formula": "Mg5Rh4Au", "space_group": "P4/mmm", "property": "surface energy and work function", "of": {"face": "(1 0 1)", "termination": "half a plane of MgAu, with MgRh at 0.62 Å beneath it as cut"}, "method": {"name": "r²SCAN on a slab", "program": "dft", "known_error": "In our r²SCAN tests, work functions were 0.2 eV too low on average and up to 0.7 (37 faces of 16 crystals), and five elements' mean surface energies within 21% of measurement; compounds' are untested."}, "notes": ["The surface stress is rough: in our test on one face of a metal, it went from 0.8 to 1.9 N/m with the mesh and the thickness.", "The cut leaves half of one plane on each side, and a face that ends in a whole plane can have very different values.", "The cut breaks 32.4 Mg–Rh (2.64 to 2.71 Å), 14.2 Mg–Mg (3.02 to 3.14 Å), 8.1 Mg–Au (2.80 Å), 6.1 Rh–Rh (3.14 Å), 4.0 Au–Au (3.14 Å) and 2.0 Rh–Au (3.14 Å) bonds per nm², for the two new faces together.", "The slab is bare and stoichiometric. A learned potential (PET-OMat) chose its cut and starting positions, from which r²SCAN relaxed it. A reconstruction may have been missed, and no other thickness was tried.", "The values leave out spin–orbit coupling."], "structure": {"cell": {"a": 3.143, "c": 15.406}, "sites": [["Mg", "1a", 0, 0, 0], ["Mg", "2g", 0, 0, 0.1961], ["Mg", "2g", 0, 0, 0.3891], ["Rh", "2h", 0.5, 0.5, 0.0984], ["Rh", "2h", 0.5, 0.5, 0.2963], ["Au", "1d", 0.5, 0.5, 0.5]], "relaxed_in": "r²SCAN", "starting_structure": "a calculated one from the Alexandria database", "slab": {"atoms": 80, "thickness_A": 12.3, "surface_cell": {"a": 6.29, "b": 15.72, "gamma": 90.0}}}, "values": {"surface_energy_J_per_m2": 1.76, "work_function_eV": 3.86, "tensile_surface_stress_averaged_over_directions_N_per_m": 1.5, "outer_atoms_move_out_from_slab_middle_A": {"Mg": -0.31, "Au": 0.12}}, "ground_state": {"method": "r²SCAN", "program": "dft", "energy_above_hull_meV_per_atom": 15, "magnetic_order": "none"}, "notes_on_the_results": {"notes": ["Another cut of this face gives 1.74 J/m²."]}, "run_times": {"this_property": ["The learned potential PET-OMat, first guess at the structure, which DFT may not use (10 atoms): 7 s on 4 vCPUs (AMD EPYC).", "The learned potential PET-OMat, screening and relaxations of candidate slabs, 3 runs (at most 112 atoms): from 31 s (1 face) to 3.9 min (15 faces) on 16 vCPUs, summing to 5.8 min.", "r²SCAN relaxation in a fixed cell, 5 runs (cell with vacuum): from 9 s (10 atoms, 144 k-points, 4 steps) to 4.7 min (80 atoms, 18 k-points, 5 steps) on 16 vCPUs (Intel Xeon), summing to 9.2 min.", "r²SCAN single point (10 atoms, 324 k-points, cell with vacuum): 65 s on 4 vCPUs (Intel Xeon).", "r²SCAN single point, 9 runs: from 22 s (10 atoms, 1,620 k-points) to 3.5 min (80 atoms, 36 k-points, cell with vacuum) on 16 vCPUs, summing to 11 min.", "Together these used 6.9 vCPU-hours.", "These runs were for 5 cuts of its faces together."]}}